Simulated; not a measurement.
{"formula": "BaLa2Co3O9", "space_group": "P-1", "property": "orbital make-up of the electronic states", "method": {"name": "r²SCAN+U (U = 2.3 eV on Co), with Löwdin's projections of the states", "program": "our DFT code", "known_error": "In our tests on eleven compounds of Cr to Ni, VASP's U, which acts on other orbitals than our DFT code's, gave the d states 1 to 9 points more of the valence edge, in one made the lowest empty state another band's, and moved the d states' centre up by up to 0.4 eV and the anion's p down by up to 0.6 in the five where those were compared, while another choice of orbitals often changes a share by 10 to 60% of itself."}, "notes": ["Our DFT code projects the states on free atoms' orbitals, made orthogonal by Löwdin's method, and our own script averages over energy, so counts and shares are approximate.", "A shell's centre is the mean energy of the middle 80% of its filled states, over all its element's atoms, and its marks are the means around their 10% and 90% points. Its count includes its share of the bonds, so a formally empty shell has one too.", "What a shell has below the lowest energy that is counted, as in the 2s bands of N, O and F, is left out, so its count can be short.", "Energies are from the valence-band top, and states are counted down to −12 eV, or −17 for Ba 5p. A shell may have gaps between its marks, so its centre is a mean and needn't be a level. Weight in a distant band can pull a mark far out, and the centre too.", "The U lowers the filled states of the shell that it acts on and raises the empty ones, so these figures depend on its size.", "The shares of the highest filled and the lowest empty state are means over any states that are degenerate with them. Those within 0.3 eV can differ, since a flatter band nearby can outweigh that state.", "The rest of the states lies in shells that aren't named, such as most elements' outer s, or in no orbital, as between the atoms. Most metals' empty p shells aren't projected on, so their neighbours' counts and shares take in part of that weight.", "The empty d shell of Ba is projected on for the shares, and not for the counts.", "The d shells of Ba and La are wide enough to take in part of the neighbours' states, so their weight in the filled states can be too high.", "The f shell of La is empty in the free atom, so its count is mixed in from other states, and its weight in the filled states depends much on the projection.", "These states are calculated without spin–orbit coupling, which would split Ba 5p.", "The remaining notes are on the crystal's structure and ground state.", "In our tests on oxides, the gap in r²SCAN with a U missed measured ones by 0.5 eV on average, and was about as often too wide as too narrow.", "r²SCAN+U can choose the wrong magnetic order, or give one to a crystal that really has none."], "caution": "The crystal's structure or ground state is in some doubt; see the notes after the results.", "values": {"filled_shells": {"Ba 5p": {"electrons_per_atom": 5.9, "centre_eV": -10.36, "lower_mark_eV": -10.6, "upper_mark_eV": -8.0}, "La 5d": {"electrons_per_atom": 1.1, "centre_eV": -2.88, "lower_mark_eV": -5.4, "upper_mark_eV": -1.1}, "La 4f": {"electrons_per_atom": 0.2, "centre_eV": -1.99, "lower_mark_eV": -4.6, "upper_mark_eV": -0.8}, "Co 3d": {"electrons_per_atom": 6.8, "centre_eV": -4.5, "lower_mark_eV": -6.6, "upper_mark_eV": -1.1}, "O 2p": {"electrons_per_atom": 5.0, "centre_eV": -2.48, "lower_mark_eV": -5.4, "upper_mark_eV": -0.8}}, "shares_within_0.3_eV_of_the_valence_band_top_percent": {"O 2p": 74, "Co 3d": 20, "La 5d": 1, "the rest": 4}, "shares_within_0.3_eV_of_the_conduction_band_bottom_percent": {"O 2p": 58, "Co 3d": 35, "La 5d": 1, "the rest": 5}, "shares_of_the_highest_filled_state_percent": {"O 2p": 77, "Co 3d": 19, "the rest": 3}, "shares_of_the_lowest_empty_state_percent": {"O 2p": 53, "Co 3d": 39, "La 5d": 1, "La 4f": 1, "the rest": 7}, "other_spins_edge_below_the_valence_band_top_eV": 0.01, "other_spins_edge_above_the_conduction_band_bottom_eV": 0.59, "top_and_bottom_have_opposite_spins": false}, "structure": {"cell": {"a": 5.485, "b": 5.559, "c": 13.53, "alpha": 89.11, "beta": 89.93, "gamma": 60.63}, "sites": [["Ba", "2i", -0.0024, 0.0059, 0.2485], ["La", "2i", 0.3382, 0.3236, 0.5811], ["La", "2i", 0.3356, 0.3325, 0.0788], ["Co", "1a", 0, 0, 0], ["Co", "1b", 0, 0, 0.5], ["Co", "2i", 0.3355, 0.3285, 0.831], ["Co", "2i", 0.3346, 0.334, 0.3278], ["O", "2i", -0.0113, 0.4926, 0.264], ["O", "2i", 0.1198, 0.2163, 0.9151], ["O", "2i", 0.1145, 0.6958, 0.4251], ["O", "2i", 0.195, 0.6685, 0.9278], ["O", "2i", 0.2257, 0.1203, 0.431], ["O", "2i", 0.3374, 0.8864, 0.0697], ["O", "2i", 0.363, 0.7526, 0.5859], ["O", "2i", 0.492, 0.9996, 0.7501], ["O", "2i", 0.4758, 0.5176, 0.2327]], "relaxed_in": "r²SCAN+U (U = 2.3 eV on Co)", "starting_structure": "a calculated one from the Alexandria database"}, "ground_state": {"method": "r²SCAN+U", "program": "our DFT code", "energy_above_hull_meV_per_atom": 37, "magnetic_order": "ferrimagnetic", "kind_of_order_is_decided_in_this_method": false}, "notes_on_the_results": {"notes": ["The highest energy at which Ba 5p holds most of the states is −9.99 eV, and the next band begins 2.85 eV above that.", "The remaining notes are on the crystal's structure and ground state.", "The electrons with a U may settle in several states, and this is the lowest that a search found in this cell."]}, "run_times": {"this_property": ["Our DFT code, r²SCAN+U single point with density of states, 2 runs (30 atoms, 108 k-points, 576-point k-mesh for the density of states, spin-polarised): 10 to 13 min each on 16 vCPUs (Intel Xeon).", "Of these, the runs added for the analysis of the shells (methods run: r²SCAN+U) used 2.8 vCPU-hours.", "Of these, the runs added for the analysis of the band edges (methods run: r²SCAN+U) used 3.4 vCPU-hours.", "A calculation may also rest on runs that weren't added for it."]}}